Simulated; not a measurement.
{"formula": "CeO2", "space_group": "Fm-3m", "property": "point defect", "of": {"defect": "interstitial Al"}, "method": {"name": "HSE06 supercell at one k-point, with the atoms relaxed from where r²SCAN left them after a search in PBEsol, and corrected for its size, with r²SCAN's changes of energy in a larger supercell of 117 atoms", "program": "VASP 6.6.1, with our DFT code for the band gap and the permittivities, and pydefect 0.10.1 for the correction", "known_error": "This sort of defect wasn't checked systematically, but donors' levels deeper than 0.1 eV were 0.3 eV from measured ones on average, and anion vacancies' 0.5 eV; those tests had no larger supercell and no relaxation in the hybrid. This method failed a later check on impurities of many sorts, though it would have passed without the cases in Ge. It missed 11 of 52 measured levels, and we allowed at most a fifth. With each missed one put at a band edge, it was off by 17% of the gap on average, and a guess of mid-gap by 24%. That leaves out 54 more, which it hadn't settled or hadn't been run for. Of the 33 in hosts other than Ge it missed 2, and was off by 9%, against that guess's 24%."}, "notes": ["Charges from +3 to +1 were calculated, in a supercell of 60 atoms whose images lie 10.2 Å apart. There, at one mean-value k-point, away from Γ, VASP relaxed four defect structures with PBEsol, and then, with r²SCAN, the best at each charge that the defect held. A relaxation stops, often at its first step in the second functional, once it is predicted to gain under 4 meV more in the first or 8 meV in the second, and that gain is counted. One that runs out of steps may have up to 50 meV left. The size correction (after Kumagai and Oba) uses a static permittivity of 29.", "Each charge's spin was chosen at a k-point that splits degenerate levels, and in PBEsol unless another came close there, so a higher one may be the true one. Only its likeliest places were calculated, so a lower one may have been missed. Only the nearest neighbours are listed, so longer bonds may be left out.", "The remaining notes are on the crystal's structure and ground state.", "The gap in r²SCAN is typically 20 to 30% too narrow, by our tests."], "caution": "Some of these results are doubtful; see the notes after them.", "values": {"host_band_gap_eV": 3.51, "stable_charges": null, "transition_levels": [{"charges": "+3/+2", "above_valence_band_eV": 2.9, "below_conduction_band_eV": 0.61}, {"charges": "+2/+1", "above_valence_band_eV": null, "below_conduction_band_eV": null}, {"charges": "+1/0", "above_valence_band_eV": null, "below_conduction_band_eV": null}]}, "structure": {"cell": {"a": 5.438}, "sites": [["Ce", "4a", 0, 0, 0], ["O", "8c", 0.25, 0.25, 0.25]], "relaxed_in": "r²SCAN", "starting_structure": "a measured one from the Crystallography Open Database"}, "ground_state": {"method": "r²SCAN", "program": "our DFT code", "energy_above_hull_meV_per_atom": 0, "magnetic_order": "none"}, "notes_on_the_results": {"notes": ["VASP then relaxed the perfect cell and two of the defect's structures in HSE06, on the same lattice. The perfect cell's atoms hardly moved. The valence-band top is the perfect cell's highest level, moved by r²SCAN's step from its k-point to the true top, and the gap of 3.5 eV is HSE06's by our DFT code.", "With r²SCAN, VASP also relaxed the states that are stable or nearly so in a larger supercell, of 117 atoms whose images lie 12.8 Å apart, and corrected them likewise. That changed their energies by −0.05 eV at +3 and −0.06 eV at +2. HSE06 wasn't run in that cell, and its energies at those charges are given the same changes.", "As the Fermi level rises through the gap, the defect's charge seems to go from +3 to +2, then +1, then 0. (+3/+2) lies 2.90 eV above the valence-band top and 0.61 eV below the conduction-band bottom. (+2/+1) isn't settled: at a charge of +1, a further electron may well be held like the one before it, but this method can't show by how much. (+1/0) isn't settled: at a charge of +1, a further electron may well be held like the one before it, but this method can't show by how much. It isn't known whether the defect can turn negative.", "Counting from the valence-band top, the study from r²SCAN's energies, in the same gap, has (+3/+2) at 2.88 eV; (+2/+1) not settled; (+1/0) not settled. That study's energy at a charge of +2 isn't plain r²SCAN's, whose self-interaction tends to spread a carrier. The trapped electron's energy is taken from its orbital, as calculated in the same structure without that carrier. Not all of that study's levels are settled.", "At a charge of +3, it has 4 O at 1.79 Å. At a charge of +2, with one unpaired electron and 90% of the atoms' spin on one Ce, it has 4 O at 1.80 Å.", "The defect's own relaxation in HSE06 gained 0.12 eV at +3 and 0.10 eV at +2. At a charge of +2 a carrier has a wide orbital, which in so small a cell gains up to 0.16 eV too much by exchange with itself, so it may be bound that much less. With self-interaction taken out, the study in r²SCAN traps an electron 0.64 eV from the conduction-band bottom, at a charge of +2. Methods can differ by half an eV or more on such a carrier, even on one structure.", "The following capture's numbers are only for information, and aren't settled, since a carrier has a wide orbital, which so small a cell confines. At a charge of +2 the defect can capture a hole from the valence-band top, which frees 2.90 eV. The atoms then move, by 1.7 amu^½ Å in mass-weighted distance, and give 0.87 eV to phonons, so the emission peaks at 2.03 eV. Of that relaxation, 0.25 eV is the correction for the cell's size, mostly for the ions' polarisation beyond it. The motion and its forces are only those within the cell. By the forces that set off that motion, the phonons' mean energy is 64 meV, and so the Huang–Rhys factor is 14. That makes the band 0.56 eV wide at half its height in the cold, and 0.60 eV at 300 K. The two states' parabolas cross 1.2 eV up, which is the classical barrier to capture without light. Any error in HSE06's gap passes into these energies.", "Much of the conduction-band bottom lies on Ce, whose 4f levels r²SCAN misplaces, so the defect's levels are less sure than usual.", "HSE06 often makes so wide a gap too narrow, by a few tenths of an eV or, in the widest, by over 2 eV, so levels may lie further from one edge or both than is given, and one just inside the true gap may be missed.", "This defect has no settled list of stable charges in HSE06 or DD-RSH-CAM, so the functionals aren't compared on those, or on whether it has donor or acceptor levels. The one level that can be compared is (+3/+2): r²SCAN, HSE06 and DD-RSH-CAM put it 82%, 83% and 66% of the way up their gaps, and differ by 17% of the gap. Levels that aren't settled in r²SCAN, HSE06 or DD-RSH-CAM are left out of this comparison, and the functionals may differ more on those. These results aren't independent: each hybrid starts from r²SCAN's structures and spins and tries no other charge, and r²SCAN takes HSE06's band edges.", "Across a series of dopants between the atoms in this crystal, r²SCAN, HSE06 and DD-RSH-CAM mostly agree on the trend of the levels that all three give as values. Among 6 dopants, 20 pairs of those levels have the same charges and lie at least 5% of the gap apart in some functional, and all three put 16 of these pairs in the same order. That leaves out any level that one of them doesn't settle, on which they may agree less."]}, "run_times": {"this_property": ["Our DFT code, r²SCAN single point (3 atoms, 6×6×6 k-mesh): 2 s on 4 vCPUs (AMD EPYC).", "Our DFT code, HSE06 single point with band energies (3 atoms, 6×6×6 k-mesh, bands at 4 k-points): 15 s on 16 vCPUs (AMD EPYC).", "Our DFT code, r²SCAN single point with band energies (3 atoms, 432 k-points, bands at 4 k-points): 3 s on 4 vCPUs (AMD EPYC).", "Our DFT code, r²SCAN DFPT Γ-point phonons, permittivity and Born charges with their ground state (3 atoms, 7×7×7 k-mesh, 8×8×8 k-mesh for the field's response in a reduced basis, 12×12×12 k-mesh for the sum of the electric susceptibility): 41 s on 4 vCPUs (AMD EPYC).", "pydefect, finite-size charge corrections, 18 runs: 1 to 4 s each on 4 vCPUs, summing to 44 s.", "Its runs, timed or not, include those on the perfect crystal, and the semilocal search for the defect's structures."]}}